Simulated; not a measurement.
{"material": "amorphous SiO₂/largely crystalline HfO₂ with an oxide layer of 50% Ga and 50% Gd", "family": "dipole layers between amorphous silica and largely crystalline hafnia", "design": {"dopant": "Ga", "codopant": "Gd", "share": 50}, "added_cations_1e14_per_cm2": {"Ga": 3.63, "Gd": 3.63}, "method": "Learned potentials made this structure. NEP89 quenched the two films, and PET-MAD relaxed them, and then, with every mass set to 25 u, melted the middle of the stack at 5000 K, held it at 3200 K for 4.5 ps, cooled it to 1400 K in 9 ps and then to 100 K, and relaxed it. r²SCAN in VASP at 420 eV (PAW, Γ point, dipole correction) then relaxed it for up to 12 steps, towards 0.12 eV/Å. Atoms tagged 0 stayed where the potentials put them, and those tagged 2 moved as one body. A threshold shift is the vacuum step of a blank, which is the same stack with a layer of HfO₂, less this stack's. The learned potential is poor for open 4f shells, so it melted Y in place of Gd, and only the DFT relaxation tells the two apart. There Gd is trivalent, with its 4f electrons held in the core, so their levels are left out of the gap. Our DFT code has no PAW file of Eu, Gd or Yb with 4f in the core, so VASP calculated these cells. The undoped ones are our DFT code's.", "check_against_measurements": "This method missed its check: for six elements, differences between mean shifts were 0.32 V off, where 0.25 was allowed and predicting no change gives 0.44. That supports a large change's direction, and not its size. The other quantities are unchecked. No measured shift was compared for Ga. Measured with Gd alone, in other stacks: about −0.35 V from a cap of unknown dose, though +0.11 V without the gate's silicon overlayer (Caraveo-Frescas et al., Applied Physics Letters, 2012).", "limits": "There is no silicon channel, gate metal or fixed charge, and the layer was put at the interface by hand. The potentials have no explicit long-range electrostatics. PET-MAD's energies favour large dipoles more than r²SCAN's do, so it probably exaggerates differences between layers. The slab's free faces can set its gap. The melt's height is fixed by an assumed volume for each oxide, which the added thickness mostly repeats.", "note": "This is one small glass. Its step scatters from glass to glass by 0.6 to 1.2 V, depending on the layer, so only the mean of many is a prediction. A state's shares are of its weight inside VASP's PAW spheres, and another division would give other shares.", "zero_of_the_shifts": "The blank only adds HfO₂ to HfO₂, which should shift nothing, yet its vacuum step lies 0.26 ± 0.05 V from that of the stack with no layer, for an unknown cause. So the zero of these shifts is unsure by about that much, and those from the blank were mostly more negative than the measured ones. This layer's mean shift is negative from the blank and positive from the stack with no layer, so the calculation doesn't show which way it moves a threshold.", "threshold_shift_of_all_cells_V": {"mean": -0.247, "standard_error": 0.072, "cells": 127, "mean_from_the_stack_with_no_layer": 0.017}, "r2SCAN": {"vacuum_step_hafnia_less_silica_eV": -1.463, "slab_gap_eV": 4.217, "highest_filled_state_shares": {"O": 0.94, "Si": 0.0, "Hf": 0.06, "Gd": 0.0, "Ga": 0.0}, "lowest_empty_state_shares": {"O": 0.35, "Si": 0.02, "Hf": 0.19, "Gd": 0.25, "Ga": 0.2}, "threshold_shift_V": -0.181, "largest_force_left_eV_per_angstrom": 0.058, "dopants": {"Ga": {"effective_coordination_number": 4.05, "oxygen_bond_angstrom": 1.868, "share_of_its_oxygens_on_Si": 0.4, "share_of_its_oxygens_on_Hf": 0.67}, "Gd": {"effective_coordination_number": 4.8, "oxygen_bond_angstrom": 2.281, "share_of_its_oxygens_on_Si": 0.39, "share_of_its_oxygens_on_Hf": 0.67}}, "Si_O_Si_bridges": 41, "oxygens_on_one_Si": 14, "O_O_bonds": 0}, "structure_from_the_learned_potentials": {"cell_angstrom": [10.5, 10.5, 29.0], "elements": "O Si Si O O Si Si O O Si O O Si O O O O O Si O O O O O O O O O Si O O Si O O O Si Si O O O Si O O O Si O O Si O O Si Si Si O Si O O O O Si O O Si Si Si O Si Si O O O O O O Hf O Hf Hf O O O O Hf Hf O Hf O O O O O O Hf Hf O O Hf Hf O O Hf O O Hf Hf O O O O Hf Hf O O Hf O O Hf O O O O O Hf O O Hf O Hf O Hf O O O O Hf O O O Hf O O O O Hf O O O O Gd Gd Gd O O O O O Ga Ga Ga O O Ga Gd O", "tags": "01110100000101101000111101010101000000001111011110100011100101011101100111221122212122111222121122112212222111121121112212121211122222121122112111111111111111111111", "positions_angstrom": [[0.079, 10.281, 7.669], [0.106, 2.309, 13.077], [8.248, 8.382, 12.991], [1.859, 1.598, 15.345], [1.404, 2.57, 7.465], [7.076, 3.114, 9.13], [5.028, 10.358, 7.033], [2.867, 2.865, 5.355], [10.083, 4.404, 7.688], [9.795, 4.608, 6.077], [2.537, 8.238, 8.437], [8.636, 3.249, 9.461], [1.362, 2.436, 5.843], [6.64, 8.242, 13.232], [4.504, 0.799, 11.081], [9.0, 10.304, 5.51], [8.655, 8.213, 11.392], [5.268, 10.115, 8.612], [1.043, 3.939, 8.265], [8.203, 4.44, 5.726], [8.509, 9.186, 9.028], [5.751, 5.59, 12.4], [0.754, 3.418, 9.775], [0.485, 9.21, 9.894], [4.459, 1.349, 6.729], [0.558, 8.601, 13.017], [0.972, 0.906, 5.453], [6.548, 7.456, 9.931], [0.024, 10.211, 6.031], [1.596, 10.178, 17.11], [4.045, 9.175, 6.5], [4.823, 1.477, 12.539], [6.815, 3.069, 7.509], [0.403, 8.743, 5.51], [2.076, 5.134, 7.87], [9.358, 0.05, 8.721], [3.682, 5.298, 8.092], [0.218, 3.483, 5.316], [10.279, 6.094, 5.627], [7.656, 1.917, 5.39], [6.415, 4.192, 11.885], [8.765, 9.847, 13.415], [8.762, 7.066, 13.715], [5.771, 2.755, 12.286], [0.621, 7.326, 6.25], [3.945, 5.47, 9.654], [5.556, 0.255, 13.401], [5.669, 0.396, 9.993], [6.697, 9.912, 10.789], [2.228, 7.192, 6.039], [10.411, 9.938, 13.63], [4.264, 2.882, 6.201], [7.805, 0.562, 6.255], [8.265, 0.832, 7.8], [9.898, 2.624, 10.208], [6.41, 1.754, 9.64], [6.529, 4.222, 10.255], [6.435, 10.212, 6.251], [4.238, 3.925, 7.458], [5.221, 9.122, 13.464], [4.31, 6.599, 7.338], [1.088, 6.864, 10.348], [3.308, 7.849, 7.048], [2.537, 2.727, 14.445], [1.086, 7.925, 9.077], [9.808, 1.034, 9.921], [7.058, 3.302, 5.938], [7.543, 8.645, 10.171], [2.675, 7.379, 15.874], [5.545, 3.432, 5.321], [0.199, 7.421, 7.835], [9.791, 2.836, 11.809], [9.684, 3.679, 20.1], [7.126, 9.392, 18.332], [4.204, 3.674, 22.158], [0.322, 3.677, 23.632], [0.492, 8.843, 19.568], [5.513, 8.767, 19.522], [5.619, 5.429, 21.675], [3.089, 5.424, 21.87], [2.763, 0.172, 23.68], [9.558, 2.23, 14.36], [6.867, 1.923, 23.258], [3.09, 0.216, 18.289], [8.341, 5.424, 21.87], [6.868, 8.922, 23.258], [0.098, 9.926, 15.218], [1.271, 4.532, 18.944], [0.185, 6.397, 16.079], [8.013, 7.172, 23.682], [5.572, 3.677, 23.63], [5.616, 1.927, 21.673], [5.201, 5.446, 19.432], [1.618, 8.921, 23.26], [9.7, 8.882, 17.789], [7.297, 1.603, 19.271], [1.618, 5.423, 23.26], [4.205, 7.174, 22.159], [1.361, 3.266, 13.422], [2.626, 2.093, 18.707], [1.618, 1.923, 23.258], [0.322, 0.176, 23.631], [8.024, 4.646, 15.476], [9.455, 3.674, 22.158], [9.454, 7.175, 22.158], [0.321, 7.178, 23.634], [0.367, 1.928, 21.675], [0.248, 3.552, 16.427], [9.638, 10.366, 20.072], [4.531, 7.416, 16.355], [8.167, 7.463, 17.891], [3.09, 8.923, 21.87], [10.351, 1.567, 18.242], [7.102, 6.09, 14.325], [8.013, 0.172, 23.681], [4.359, 3.728, 20.111], [8.558, 0.381, 18.501], [3.163, 3.854, 15.444], [2.763, 7.17, 23.683], [3.09, 1.925, 21.869], [1.995, 10.112, 19.773], [8.34, 8.924, 21.87], [0.109, 1.407, 16.249], [2.764, 3.673, 23.684], [4.428, 8.921, 17.797], [9.454, 0.174, 22.157], [4.67, 0.182, 19.874], [5.45, 2.14, 19.347], [9.032, 5.619, 18.07], [4.203, 0.174, 22.157], [5.571, 0.178, 23.631], [0.369, 5.428, 21.676], [8.34, 1.925, 21.868], [5.571, 7.177, 23.634], [0.917, 8.308, 16.483], [0.368, 8.927, 21.674], [4.301, 7.217, 20.056], [6.06, 3.926, 18.309], [6.868, 5.423, 23.26], [5.618, 8.927, 21.675], [9.708, 7.176, 20.019], [6.626, 6.964, 19.098], [8.014, 3.673, 23.683], [0.883, 2.584, 19.596], [5.076, 9.014, 15.096], [3.622, 2.012, 13.452], [0.511, 0.746, 12.884], [7.297, 7.264, 16.148], [4.759, 6.908, 10.93], [6.312, 0.404, 16.004], [5.231, 3.878, 16.326], [8.477, 0.832, 16.506], [1.426, 7.572, 18.271], [4.976, 1.421, 17.411], [7.667, 4.27, 12.984], [4.207, 8.484, 12.448], [9.573, 4.941, 16.449], [10.221, 5.402, 19.617], [7.937, 3.083, 14.406], [6.431, 2.393, 15.122], [4.164, 5.732, 17.631], [0.227, 8.126, 11.348], [1.963, 5.238, 16.974], [5.311, 5.864, 15.198]]}, "structure_after_r2SCAN": {"cell_angstrom": [10.5, 10.5, 29.0], "elements": "O Si Si O O Si Si O O Si O O Si O O O O O Si O O O O O O O O O Si O O Si O O O Si Si O O O Si O O O Si O O Si O O Si Si Si O Si O O O O Si O O Si Si Si O Si Si O O O O O O Hf O Hf Hf O O O O Hf Hf O Hf O O O O O O Hf Hf O O Hf Hf O O Hf O O Hf Hf O O O O Hf Hf O O Hf O O Hf O O O O O Hf O O Hf O Hf O Hf O O O O Hf O O O Hf O O O O Hf O O O O Gd Gd Gd O O O O O Ga Ga Ga O O Ga Gd O", "tags": "01110100000101101000111101010101000000001111011110100011100101011101100111221122212122111222121122112212222111121121112212121211122222121122112111111111111111111111", "positions_angstrom": [[0.079, 10.281, 7.669], [-0.045, 2.094, 13.097], [8.094, 8.175, 12.945], [1.692, 1.32, 15.396], [1.404, 2.57, 7.465], [7.057, 3.062, 9.139], [5.028, 10.358, 7.033], [2.867, 2.865, 5.355], [10.083, 4.404, 7.688], [9.795, 4.608, 6.077], [2.537, 8.238, 8.437], [8.613, 3.243, 9.477], [1.362, 2.436, 5.843], [6.477, 8.081, 13.144], [4.461, 0.689, 11.072], [9.0, 10.304, 5.51], [8.578, 8.063, 11.36], [5.268, 10.115, 8.612], [1.043, 3.939, 8.265], [8.203, 4.44, 5.726], [8.511, 9.19, 9.043], [5.69, 5.436, 12.461], [0.733, 3.426, 9.781], [0.48, 9.149, 9.944], [4.459, 1.349, 6.729], [0.414, 8.375, 13.043], [0.972, 0.906, 5.453], [6.518, 7.406, 9.841], [0.024, 10.211, 6.031], [1.429, 9.845, 17.147], [4.045, 9.175, 6.5], [4.696, 1.306, 12.57], [6.815, 3.069, 7.509], [0.403, 8.743, 5.51], [2.076, 5.134, 7.87], [9.358, 0.05, 8.721], [3.682, 5.298, 8.092], [0.218, 3.483, 5.316], [10.279, 6.094, 5.627], [7.656, 1.917, 5.39], [6.314, 4.026, 11.928], [8.617, 9.619, 13.433], [8.57, 6.835, 13.656], [5.614, 2.618, 12.35], [0.621, 7.326, 6.25], [3.936, 5.421, 9.654], [5.403, 0.064, 13.432], [5.661, 0.34, 10.01], [6.672, 9.828, 10.797], [2.228, 7.192, 6.039], [10.26, 9.712, 13.648], [4.264, 2.882, 6.201], [7.805, 0.562, 6.255], [8.265, 0.832, 7.8], [9.888, 2.617, 10.209], [6.439, 1.68, 9.665], [6.456, 4.107, 10.304], [6.435, 10.212, 6.251], [4.238, 3.925, 7.458], [5.067, 8.933, 13.467], [4.31, 6.599, 7.338], [1.075, 6.772, 10.298], [3.308, 7.849, 7.048], [2.38, 2.45, 14.498], [1.093, 7.898, 9.085], [9.827, 1.03, 9.903], [7.058, 3.302, 5.938], [7.519, 8.582, 10.13], [2.439, 7.123, 15.866], [5.545, 3.432, 5.321], [0.199, 7.421, 7.835], [9.74, 2.724, 11.818], [9.474, 3.338, 20.1], [6.938, 9.078, 18.366], [3.975, 3.364, 22.141], [0.093, 3.366, 23.616], [0.303, 8.588, 19.582], [5.299, 8.464, 19.514], [5.39, 5.118, 21.658], [2.861, 5.113, 21.853], [2.535, -0.138, 23.664], [9.38, 1.973, 14.355], [6.638, 1.613, 23.242], [2.886, -0.028, 18.307], [8.112, 5.114, 21.854], [6.639, 8.612, 23.242], [-0.065, 9.682, 15.239], [1.052, 4.204, 18.976], [-0.034, 6.114, 16.143], [7.784, 6.862, 23.665], [5.344, 3.366, 23.613], [5.388, 1.616, 21.656], [4.984, 5.156, 19.445], [1.39, 8.611, 23.243], [9.508, 8.618, 17.82], [7.084, 1.272, 19.23], [1.389, 5.112, 23.244], [3.976, 6.864, 22.143], [1.207, 3.028, 13.505], [2.366, 1.837, 18.635], [1.389, 1.613, 23.242], [0.094, -0.134, 23.615], [7.767, 4.35, 15.534], [9.227, 3.364, 22.142], [9.226, 6.865, 22.142], [0.093, 6.868, 23.618], [0.139, 1.617, 21.658], [0.013, 3.255, 16.439], [9.412, 10.075, 20.083], [4.273, 7.167, 16.354], [8.002, 7.174, 17.964], [2.862, 8.612, 21.854], [10.142, 1.248, 18.243], [6.989, 5.863, 14.375], [7.785, -0.138, 23.664], [4.136, 3.43, 20.103], [8.374, 0.07, 18.487], [3.014, 3.581, 15.484], [2.534, 6.86, 23.666], [2.861, 1.615, 21.852], [1.726, 9.95, 19.796], [8.111, 8.614, 21.853], [-0.088, 1.149, 16.261], [2.535, 3.363, 23.667], [4.238, 8.646, 17.793], [9.225, -0.136, 22.14], [4.432, -0.124, 19.883], [5.262, 1.85, 19.366], [8.793, 5.299, 18.125], [3.974, -0.136, 22.141], [5.343, -0.132, 23.614], [0.14, 5.118, 21.659], [8.111, 1.615, 21.852], [5.343, 6.867, 23.617], [0.702, 8.035, 16.507], [0.14, 8.617, 21.658], [4.091, 6.922, 20.055], [5.874, 3.642, 18.365], [6.64, 5.112, 23.243], [5.39, 8.617, 21.659], [9.484, 6.894, 20.005], [6.396, 6.665, 19.086], [7.785, 3.362, 23.666], [0.666, 2.233, 19.615], [4.932, 8.729, 15.092], [3.458, 1.774, 13.471], [0.345, 0.528, 12.896], [7.29, 6.973, 16.164], [4.769, 6.828, 10.965], [6.107, 0.118, 16.054], [5.116, 3.676, 16.328], [8.306, 0.542, 16.506], [1.228, 7.312, 18.297], [4.744, 1.125, 17.471], [7.562, 4.044, 13.028], [4.015, 8.358, 12.454], [9.339, 4.658, 16.494], [10.007, 5.084, 19.643], [7.746, 2.802, 14.416], [6.244, 2.108, 15.146], [3.99, 5.486, 17.624], [0.159, 7.975, 11.332], [1.757, 4.929, 17.012], [5.176, 5.704, 15.221]]}, "run_times": ["melt and quench of 2 cells with the learned potential PET-MAD, 64 runs (164 atoms): 2,057 to 6,006 s each on 4 vCPUs (AMD EPYC, Intel Xeon).", "r²SCAN relaxation in VASP, 128 runs (164 atoms): 803 to 10,857 s each on 16 vCPUs (AMD EPYC, Intel Xeon).", "HSE06 single point in VASP, 4 runs (164 atoms): 1,574 to 2,315 s each on 16 vCPUs (AMD EPYC, Intel Xeon)."]}